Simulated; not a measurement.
{"formula": "GdEr4Al15", "space_group": "R-3m", "property": "electric field gradients and quadrupole couplings", "method": {"name": "r²SCAN", "program": "our DFT code", "known_error": "In our tests on 74 crystals, none a known magnet or with a U, 83 quadrupole couplings lay typically 10% from the measured ones, but small ones can be far off, and in four salts with nearly degenerate d orbitals Fe's Mössbauer splittings were mostly 1.6 to 3 times too large."}, "notes": ["The gradients are for atoms at rest. Vzz is the tensor's principal value of largest size. A coupling is the size of eQVzz/h, for the isotope's tabulated quadrupole moment Q (Stone, IAEA, INDC(NDS)-0833, 2021). A site's number counts its element's sites in the structure's order.", "Spin–orbit coupling is left out, which can move the gradients at and beside Gd. In our tests it moved some heavy elements' by next to nothing, and Bi's in Bi₂Se₃ by over half.", "The gradient at Gd is less sure than the known error says: in our tests on three metals, Gd's was 0.4 to 1.6 times the measured one.", "The gradients are those of the magnetic state, whose order, uneven filling of the orbitals or slight distortion can give a site a gradient or an asymmetry that the structure's symmetry forbids. Where it makes a site's atoms differ, the largest is given. An NQR line leaves out the hyperfine field of that order, which would split it.", "In our tests on five metals of lanthanides with 4f in the core, each relaxed in both codes, our DFT code's and VASP's gradients at atoms other than the lanthanide and Pt differed by up to a quarter, and small ones and their asymmetries by more.", "Any hyperfine field from the 4f moments of Er is left out.", "The remaining notes are on the crystal's structure and ground state.", "Er is calculated as trivalent, with its 4f electrons held in the core, so their moment and levels are left out. Its PAW file is pslibrary's, regenerated with an added f projector that was set by agreement with VASP.", "r²SCAN can choose the wrong magnetic order in a metal."], "caution": "Some of these results are doubtful; see the notes after them.", "structure": {"cell": {"a": 6.054, "c": 35.626}, "sites": [["Gd", "3a", 0, 0, 0], ["Er", "6c", 0, 0, 0.1311], ["Er", "6c", 0, 0, 0.4001], ["Al", "9e", 0.5, 0, 0], ["Al", "18h", 0.1492, 0.8508, 0.7332], ["Al", "18h", 0.1639, 0.8361, 0.1998]], "relaxed_in": "r²SCAN", "starting_structure": "a calculated one from the Materials Project"}, "values": {"sites": {"Gd": {"Vzz_1e21_V_per_m2": 7.69, "asymmetry": 0.01, "isotope": "155Gd", "quadrupole_coupling_size_MHz": 236, "highest_NQR_line_MHz": 118}, "Er1": {"Vzz_1e21_V_per_m2": null}, "Er2": {"Vzz_1e21_V_per_m2": null}, "Al1": {"Vzz_1e21_V_per_m2": 1.97, "asymmetry": 0.27, "Vzz_axis": "at 45° to its shortest bond (to Al)", "isotope": "27Al", "quadrupole_coupling_size_MHz": 6.99, "highest_NQR_line_MHz": 2.07}, "Al2": {"Vzz_1e21_V_per_m2": -0.85, "asymmetry": 0.71, "Vzz_axis": "at right angles to c (towards a neighbouring Er)", "isotope": "27Al", "quadrupole_coupling_size_MHz": 3.0, "highest_NQR_line_MHz": 0.831}, "Al3": {"Vzz_1e21_V_per_m2": 2.03, "asymmetry": 0.19, "Vzz_axis": "at 45° to its shortest bond (to Al)", "isotope": "27Al", "quadrupole_coupling_size_MHz": 7.2, "highest_NQR_line_MHz": 2.15}}}, "ground_state": {"method": "r²SCAN", "program": "our DFT code", "energy_above_hull_meV_per_atom": 2, "magnetic_order_without_the_4f_moments_of_Er": "antiferromagnetic"}, "notes_on_the_results": {"notes": ["In 10²¹ V/m², Vzz comes out as +2.19 (asymmetry 0.03) at Er1 and −2.04 (asymmetry 0.03) at Er2. That isn't given as a value, since the 4f electrons are frozen as a round shell, which leaves out their own gradient.", "At Al2, a coarser mesh of k-points changes the gradient by 5%.", "By Löwdin's projections, Al1's p orbital along the axis of Vzz holds 0.61 electrons, and the two across it 0.74 each on average; Al2's p orbital along the axis of Vzz holds 0.75 electrons, and the two across it 0.69 each on average; Al3's p orbital along the axis of Vzz holds 0.61 electrons, and the two across it 0.74 each on average. These counts move charge from anions to cations, so they compare only between sites with like neighbours, and to about 0.03 electron. In our tests an imbalance of under 0.2 electron followed the gradient poorly.", "At Gd, a coarser mesh of k-points may change the gradient by up to a quarter, or by 0.04 × 10²¹ V/m² where it is small.", "The remaining notes are on the crystal's structure and ground state.", "A non-collinear magnetic order, of which none was calculated, is likely to be lower."]}, "run_times": {"this_property": ["Our DFT code, r²SCAN single point with electric field gradients, 2 runs (40 atoms, spin-polarised): 64 s (72 k-points) and 2.4 min (140 k-points) on 16 vCPUs (AMD EPYC).", "Our DFT code, r²SCAN single point (40 atoms, 128 k-points, spin-polarised): 2.5 min on 16 vCPUs (AMD EPYC).", "Together these used 95 vCPU-minutes."]}}